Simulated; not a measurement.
{"series": "The resistivity of foreign atoms between the sites of PdSi", "what_changes": "the foreign element", "about": "These values are gathered from the members' own records, and the series may have further members that aren't given here. A pair of members is compared in the methods that have both. The methods disagree on it if two put it in opposite orders, each by more than any stated margin, and it's otherwise too close to tell if one is within that margin. Signs are counted likewise. A percentage is null where the mean size is within the margin. Agreement between methods doesn't show that they're right.", "quantities": [{"quantity": "the added resistivity in the dilute limit, in µΩ·cm per at.%, as a mean over directions", "methods_and_checks": ["The cold residual resistivity of a lone relaxed defect, by plane-wave PAW DFT, with no spin–orbit coupling. This method passed its lab check on elemental metals. The main method differed from the measured residual resistivities of 67 solutes and vacancies, in 12 elemental metals, by 30% on average, where our limit for passing is 35%. The 6 vacancies were off by a factor of 1.6 on average (5 too high), and the 12 solutes in cobalt by a factor of 1.6 on average (11 too low). The worst was a magnetic solute, too low by a factor of 4.9 in r²SCAN, but within a quarter in three other functionals. The main method differed from 6 less certain values, among them Ru's only two, by a factor of 2.3 on average. We found no measurement for Rh, Ir or a compound."], "members": [{"member": "C", "r²SCAN": 29.3, "PBEsol": 29.2, "RPBE": 29.8, "LAK": 29.6}, {"member": "N", "r²SCAN": 28.1, "PBEsol": 28.2, "RPBE": 29.1, "LAK": 28.5}, {"member": "O", "r²SCAN": 24.3, "PBEsol": 24.1, "RPBE": 25.0, "LAK": 25.0}, {"member": "Cl as an extra atom that has pushed Si off its site", "note": "A host atom has moved 2.99 Å from its site, so the method is less reliable for it.", "r²SCAN": 50.8, "PBEsol": 50.6, "RPBE": 52.4, "LAK": 51.9}], "agreement": {"margin": 0.1, "all methods": {"on_each_member's_sign": {"agree": 4, "disagree": 0}, "on_each_pair's_order": {"agree": 6, "disagree": 0}}, "PBEsol against r²SCAN": {"on_each_member's_sign": {"agree": 4, "disagree": 0}, "on_each_pair's_order": {"agree": 6, "disagree": 0}, "mean_difference": -0.1, "mean_absolute_difference_as_percent_of_the_mean_size": 0.5, "mean_absolute_difference_in_changes_between_members_as_percent_of_their_mean_size": 1.2}, "RPBE against r²SCAN": {"on_each_member's_sign": {"agree": 4, "disagree": 0}, "on_each_pair's_order": {"agree": 6, "disagree": 0}, "mean_difference": 0.95, "mean_absolute_difference_as_percent_of_the_mean_size": 2.9, "mean_absolute_difference_in_changes_between_members_as_percent_of_their_mean_size": 4.5}, "LAK against r²SCAN": {"on_each_member's_sign": {"agree": 4, "disagree": 0}, "on_each_pair's_order": {"agree": 6, "disagree": 0}, "mean_difference": 0.625, "mean_absolute_difference_as_percent_of_the_mean_size": 1.9, "mean_absolute_difference_in_changes_between_members_as_percent_of_their_mean_size": 3.3}}}]}